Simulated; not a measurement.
{"material": "amorphous SiO₂/largely crystalline HfO₂ with an oxide layer of 50% Rb and 50% Zr", "family": "dipole layers between amorphous silica and largely crystalline hafnia", "design": {"dopant": "Rb", "codopant": "Zr", "share": 50}, "added_cations_1e14_per_cm2": {"Rb": 3.63, "Zr": 3.63}, "method": "Learned potentials made this structure. NEP89 quenched the two films, and PET-MAD relaxed them, and then, with every mass set to 25 u, melted the middle of the stack at 5000 K, held it at 3200 K for 4.5 ps, cooled it to 1400 K in 9 ps and then to 100 K, and relaxed it. r²SCAN at 500 eV (PAW, Γ point, dipole correction) then relaxed it for up to 12 steps, towards 0.12 eV/Å. Atoms tagged 0 stayed where the potentials put them, and those tagged 2 moved as one body. The undoped stacks' and crystalline oxides' values were calculated beforehand in the DFT code, with the same PAW files. A threshold shift is the vacuum step of a blank, which is the same stack with a layer of HfO₂, less this stack's.", "check_against_measurements": "This method missed its check: for six elements, differences between mean shifts were 0.32 V off, where 0.25 was allowed and predicting no change gives 0.44. That supports a large change's direction, and not its size. The other quantities are unchecked. No measured shift was compared for Rb. No measured shift was compared for Zr.", "limits": "There is no silicon channel, gate metal or fixed charge, and the layer was put at the interface by hand. The potentials have no explicit long-range electrostatics. PET-MAD's energies favour large dipoles more than r²SCAN's do, so it probably exaggerates differences between layers. The slab's free faces can set its gap. The melt's height is fixed by an assumed volume for each oxide, which the added thickness mostly repeats.", "note": "This is one small glass. Its step scatters from glass to glass by 0.6 to 1.2 V, depending on the layer, so only the mean of many is a prediction. A state's shares are as the DFT code divides it among the atoms, and another division would give other shares.", "zero_of_the_shifts": "The blank only adds HfO₂ to HfO₂, which should shift nothing, yet its vacuum step lies 0.26 ± 0.05 V from that of the stack with no layer, for an unknown cause. So the zero of these shifts is unsure by about that much, and those from the blank were mostly more negative than the measured ones.", "threshold_shift_of_all_cells_V": {"mean": -1.13, "standard_error": 0.084, "cells": 127, "mean_from_the_stack_with_no_layer": -0.869}, "r2SCAN": {"vacuum_step_hafnia_less_silica_eV": 1.076, "slab_gap_eV": 3.15, "highest_filled_state_shares": {"Si": 0.0, "O": 0.94, "Hf": 0.05, "Zr": 0.01, "Rb": 0.0}, "lowest_empty_state_shares": {"Si": 0.19, "O": 0.73, "Hf": 0.0, "Zr": 0.0, "Rb": 0.08}, "threshold_shift_V": -3.381, "largest_force_left_eV_per_angstrom": 0.098, "dopants": {"Rb": {"effective_coordination_number": 5.9, "oxygen_bond_angstrom": 2.953, "share_of_its_oxygens_on_Si": 0.88, "share_of_its_oxygens_on_Hf": 0.25}, "Zr": {"effective_coordination_number": 5.71, "oxygen_bond_angstrom": 2.108, "share_of_its_oxygens_on_Si": 0.17, "share_of_its_oxygens_on_Hf": 0.78}}, "Si_O_Si_bridges": 42, "oxygens_on_one_Si": 12, "O_O_bonds": 0}, "structure_from_the_learned_potentials": {"cell_angstrom": [10.5, 10.5, 29.0], "elements": "Si O Si Si Si O O Si O O Si O O O O O Si O Si O O O O Si O Si Si O O O O Si O O O Si Si Si O O O Si Si Si Si O Si O O O O O O Si O O Si O O O O O O O O O Si O O Si O O Hf Hf O O O O Hf O Hf O O O O O O O Hf O O O O Hf Hf O O O Hf Hf O O Hf Hf O O O Hf O O O O O O O Hf Hf O Hf O O O O O O O O Hf O Hf O Hf Hf O O Hf O Hf O Hf O Hf Hf O Zr O Zr Rb O O O Rb Rb O O O O Rb O Zr Zr O", "tags": "000101000001100001110101011000110100001110110110101011000011010011101011212221211122111211212222122122212211221122212211112211121211211221221111111111111111111111", "positions_angstrom": [[4.517, 4.554, 6.051], [3.075, 4.313, 6.744], [4.161, 9.939, 6.068], [8.29, 7.236, 11.878], [8.043, 7.101, 6.134], [4.177, 0.594, 10.125], [4.951, 3.144, 5.394], [3.866, 0.668, 8.549], [1.1, 3.578, 8.411], [8.564, 9.489, 8.5], [5.426, 1.963, 6.411], [0.048, 9.289, 10.386], [1.504, 2.773, 14.441], [9.339, 2.092, 8.139], [1.422, 2.11, 6.304], [8.844, 5.83, 5.537], [1.598, 0.598, 6.884], [6.779, 6.65, 11.953], [3.538, 0.484, 11.649], [8.502, 0.561, 10.723], [9.036, 8.365, 6.196], [4.507, 7.527, 10.833], [6.899, 2.22, 6.977], [8.991, 3.367, 16.71], [2.257, 0.732, 8.363], [5.546, 6.29, 10.995], [8.914, 9.698, 10.115], [7.51, 6.721, 7.631], [4.508, 1.939, 7.765], [8.569, 0.456, 6.242], [3.879, 7.062, 13.322], [9.748, 8.627, 14.24], [5.689, 4.797, 7.158], [2.842, 4.499, 13.321], [2.621, 10.382, 5.849], [6.006, 6.187, 7.93], [9.541, 4.578, 6.253], [8.461, 1.982, 6.758], [4.119, 9.62, 12.372], [5.908, 5.847, 9.495], [8.187, 8.39, 10.779], [9.264, 9.726, 7.032], [4.178, 5.442, 13.299], [1.278, 4.308, 13.924], [1.624, 3.633, 6.858], [5.418, 2.12, 15.144], [1.02, 9.391, 11.677], [5.227, 0.574, 5.596], [4.773, 5.11, 11.802], [0.638, 4.596, 5.993], [0.318, 4.347, 12.63], [5.017, 7.252, 7.209], [8.892, 9.888, 14.811], [3.644, 8.104, 12.08], [9.304, 4.631, 7.886], [4.519, 5.859, 5.06], [5.155, 7.275, 5.583], [0.322, 10.137, 7.077], [9.347, 6.105, 11.364], [2.085, 8.132, 11.599], [6.736, 7.377, 5.199], [0.257, 9.28, 13.091], [4.384, 8.617, 5.162], [4.37, 9.854, 7.708], [8.674, 7.715, 13.371], [9.853, 3.749, 10.313], [9.434, 4.492, 11.751], [8.979, 3.137, 5.736], [1.043, 5.394, 15.026], [10.008, 3.449, 8.771], [5.054, 4.908, 14.522], [8.162, 3.852, 12.352], [3.647, 2.981, 22.42], [1.83, 6.48, 19.789], [8.89, 1.57, 21.935], [3.649, 1.609, 23.894], [1.9, 4.099, 22.118], [3.536, 5.258, 19.935], [0.148, 2.984, 22.415], [9.645, 7.204, 18.061], [6.848, 9.354, 18.743], [5.016, 10.386, 18.965], [5.396, 1.57, 21.934], [3.645, 6.869, 23.865], [4.978, 5.087, 17.833], [0.138, 8.041, 20.298], [7.365, 8.105, 20.232], [1.902, 9.356, 22.106], [1.658, 1.411, 19.764], [7.281, 0.473, 19.844], [7.148, 4.429, 23.938], [9.737, 2.228, 15.767], [3.644, 4.427, 23.94], [0.151, 8.239, 22.386], [5.396, 5.577, 23.504], [8.896, 4.096, 22.123], [8.73, 9.543, 17.959], [3.653, 9.665, 23.924], [8.9, 0.314, 23.512], [0.17, 9.149, 18.601], [5.395, 4.097, 22.128], [0.15, 4.429, 23.933], [7.15, 8.236, 22.39], [5.574, 1.706, 19.775], [0.147, 6.869, 23.858], [5.393, 6.824, 21.912], [1.928, 5.39, 17.936], [8.962, 6.47, 19.833], [5.405, 9.354, 22.109], [1.9, 6.829, 21.908], [10.422, 7.782, 15.401], [1.915, 0.256, 11.599], [7.145, 1.611, 23.896], [0.152, 9.666, 23.924], [0.149, 1.61, 23.885], [8.878, 1.841, 19.87], [3.652, 8.236, 22.388], [7.145, 6.869, 23.867], [5.369, 6.321, 19.639], [1.988, 9.95, 19.447], [5.345, 2.429, 17.883], [7.11, 2.902, 20.333], [8.892, 6.825, 21.909], [7.154, 9.666, 23.929], [5.481, 7.825, 18.323], [7.201, 5.565, 19.607], [10.262, 0.404, 19.603], [1.899, 5.577, 23.497], [2.992, 0.766, 17.654], [7.145, 2.983, 22.421], [0.143, 2.732, 20.376], [3.657, 2.566, 14.272], [8.897, 5.577, 23.499], [8.624, 2.252, 17.893], [1.511, 2.683, 18.135], [5.402, 0.315, 23.513], [1.903, 1.572, 21.933], [0.459, 6.279, 16.757], [8.9, 9.354, 22.107], [1.903, 0.315, 23.51], [3.601, 7.846, 20.148], [3.235, 3.943, 18.316], [8.77, 0.424, 16.506], [6.764, 0.037, 16.798], [3.498, 9.031, 18.37], [0.146, 5.466, 20.07], [5.627, 3.884, 16.335], [6.559, 2.49, 10.647], [0.355, 0.062, 16.879], [3.412, 3.404, 16.276], [3.078, 0.898, 15.114], [6.25, 7.737, 15.348], [9.613, 1.543, 12.994], [3.573, 2.504, 20.056], [4.253, 9.254, 16.501], [9.844, 4.65, 17.083], [7.571, 3.872, 16.128], [0.962, 6.582, 9.448], [3.972, 1.8, 12.421], [4.742, 0.67, 16.572], [1.544, 1.62, 16.394], [1.717, 7.836, 17.985]]}, "structure_after_r2SCAN": {"cell_angstrom": [10.5, 10.5, 29.0], "elements": "Si O Si Si Si O O Si O O Si O O O O O Si O Si O O O O Si O Si Si O O O O Si O O O Si Si Si O O O Si Si Si Si O Si O O O O O O Si O O Si O O O O O O O O O Si O O Si O O Hf Hf O O O O Hf O Hf O O O O O O O Hf O O O O Hf Hf O O O Hf Hf O O Hf Hf O O O Hf O O O O O O O Hf Hf O Hf O O O O O O O O Hf O Hf O Hf Hf O O Hf O Hf O Hf O Hf Hf O Zr O Zr Rb O O O Rb Rb O O O O Rb O Zr Zr O", "tags": "000101000001100001110101011000110100001110110110101011000011010011101011212221211122111211212222122122212211221122212211112211121211211221221111111111111111111111", "positions_angstrom": [[4.517, 4.554, 6.051], [3.075, 4.313, 6.744], [4.161, 9.939, 6.068], [8.099, 7.335, 11.795], [8.043, 7.101, 6.134], [4.132, 0.592, 10.122], [4.951, 3.144, 5.394], [3.866, 0.668, 8.549], [1.1, 3.578, 8.411], [8.564, 9.489, 8.5], [5.426, 1.963, 6.411], [-0.134, 9.376, 10.421], [1.172, 2.968, 14.363], [9.339, 2.092, 8.139], [1.422, 2.11, 6.304], [8.844, 5.83, 5.537], [1.598, 0.598, 6.884], [6.579, 6.788, 11.944], [3.403, 0.544, 11.619], [8.337, 0.71, 10.597], [9.036, 8.365, 6.196], [4.318, 7.582, 10.754], [6.899, 2.22, 6.977], [8.659, 3.427, 16.527], [2.257, 0.732, 8.363], [5.383, 6.367, 10.97], [8.764, 9.804, 10.113], [7.51, 6.721, 7.631], [4.508, 1.939, 7.765], [8.569, 0.456, 6.242], [3.687, 7.119, 13.24], [9.536, 8.754, 14.176], [5.689, 4.797, 7.158], [2.596, 4.591, 13.164], [2.621, 10.382, 5.849], [6.006, 6.187, 7.93], [9.541, 4.578, 6.253], [8.461, 1.982, 6.758], [3.955, 9.67, 12.337], [5.838, 5.91, 9.492], [7.953, 8.553, 10.771], [9.264, 9.726, 7.032], [3.952, 5.496, 13.22], [1.05, 4.507, 13.852], [1.624, 3.633, 6.858], [5.089, 2.191, 15.041], [0.87, 9.489, 11.683], [5.227, 0.574, 5.596], [4.612, 5.174, 11.742], [0.638, 4.596, 5.993], [0.059, 4.621, 12.588], [5.017, 7.252, 7.209], [8.571, 9.972, 14.64], [3.466, 8.166, 12.014], [9.304, 4.631, 7.886], [4.519, 5.859, 5.06], [5.155, 7.275, 5.583], [0.322, 10.137, 7.077], [9.07, 6.2, 11.125], [1.903, 8.212, 11.549], [6.736, 7.377, 5.199], [0.115, 9.438, 13.094], [4.384, 8.617, 5.162], [4.37, 9.854, 7.708], [8.61, 7.739, 13.258], [9.818, 3.786, 10.297], [9.238, 4.624, 11.637], [8.979, 3.137, 5.736], [0.939, 5.654, 14.909], [10.008, 3.449, 8.771], [4.782, 4.959, 14.456], [7.952, 3.981, 12.198], [3.239, 3.061, 22.287], [1.456, 6.548, 19.688], [8.482, 1.65, 21.802], [3.241, 1.689, 23.761], [1.492, 4.179, 21.985], [3.168, 5.333, 19.839], [-0.26, 3.064, 22.282], [9.273, 7.236, 17.91], [6.476, 9.422, 18.604], [4.638, 10.456, 18.784], [4.988, 1.65, 21.801], [3.237, 6.948, 23.732], [4.616, 5.16, 17.737], [-0.277, 8.13, 20.153], [6.944, 8.172, 20.095], [1.494, 9.436, 21.973], [1.242, 1.485, 19.66], [6.893, 0.534, 19.697], [6.74, 4.509, 23.806], [9.318, 2.268, 15.554], [3.236, 4.506, 23.807], [-0.257, 8.319, 22.253], [4.988, 5.657, 23.371], [8.488, 4.176, 21.99], [8.352, 9.586, 17.811], [3.245, 9.745, 23.791], [8.492, 0.394, 23.379], [-0.207, 9.223, 18.459], [4.987, 4.177, 21.995], [-0.258, 4.509, 23.8], [6.742, 8.315, 22.257], [5.178, 1.75, 19.665], [-0.261, 6.949, 23.725], [4.985, 6.904, 21.779], [1.567, 5.448, 17.85], [8.585, 6.554, 19.706], [4.997, 9.433, 21.976], [1.492, 6.908, 21.775], [10.181, 7.965, 15.378], [1.782, 0.331, 11.513], [6.737, 1.691, 23.763], [-0.256, 9.746, 23.791], [-0.259, 1.69, 23.752], [8.478, 1.912, 19.735], [3.244, 8.316, 22.255], [6.737, 6.949, 23.734], [4.998, 6.419, 19.529], [1.604, 10.035, 19.294], [4.989, 2.478, 17.773], [6.705, 2.958, 20.188], [8.484, 6.905, 21.776], [6.746, 9.746, 23.796], [5.095, 7.901, 18.179], [6.824, 5.648, 19.465], [9.868, 0.475, 19.455], [1.491, 5.657, 23.364], [2.622, 0.813, 17.474], [6.737, 3.063, 22.288], [-0.269, 2.807, 20.233], [3.343, 2.661, 14.196], [8.489, 5.657, 23.366], [8.302, 2.332, 17.734], [1.154, 2.742, 18.01], [4.994, 0.395, 23.38], [1.495, 1.652, 21.8], [0.161, 6.372, 16.654], [8.492, 9.434, 21.974], [1.495, 0.395, 23.377], [3.211, 7.935, 20.009], [2.873, 4.014, 18.23], [8.404, 0.488, 16.362], [6.406, 0.092, 16.641], [3.114, 9.095, 18.221], [-0.237, 5.548, 19.948], [5.306, 3.931, 16.295], [6.284, 2.531, 10.826], [-0.027, 0.166, 16.755], [3.09, 3.469, 16.172], [2.706, 0.992, 14.943], [5.957, 7.729, 15.358], [9.433, 1.679, 12.894], [3.176, 2.573, 19.919], [3.879, 9.308, 16.337], [9.606, 4.672, 16.791], [7.241, 4.004, 16.013], [0.668, 6.771, 9.36], [3.792, 1.891, 12.344], [4.39, 0.708, 16.437], [1.198, 1.696, 16.278], [1.352, 7.893, 17.858]]}, "run_times": ["melt and quench of 2 cells with the learned potential PET-MAD, 64 runs (162 atoms): 2,123 to 4,220 s each on 4 vCPUs (AMD EPYC, Intel Xeon).", "r²SCAN relaxation, 127 runs (162 atoms): 100 to 1,238 s each on 16 vCPUs (AMD EPYC, Intel Xeon).", "HSE06 single point, 4 runs (162 atoms): 411 to 592 s each on 16 vCPUs (AMD EPYC)."]}